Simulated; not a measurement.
{"formula": "Tl5OCl2F", "space_group": "Cmc2_1", "property": "orbital make-up of the electronic states", "method": {"name": "r²SCAN+rVV10, with Löwdin's projections of the states", "program": "our DFT code", "known_error": "In our tests on 61 crystals, our DFT code and VASP agreed within 0.05 eV on a centre and 1 point on a share nine times in ten, but another choice of orbitals often changes a share by 10 to 60% of itself, and typically moves a centre by 0.1 eV, or by 0.3 for an early metal's d and 0.7 for a metal's p."}, "notes": ["Our DFT code projects the states on free atoms' orbitals, made orthogonal by Löwdin's method, and our own script averages over energy, so counts and shares are approximate.", "A shell's centre is the mean energy of the middle 80% of its filled states, over all its element's atoms, and its marks are the means around their 10% and 90% points. Its count includes its share of the bonds, so a formally empty shell has one too.", "What a shell has below the lowest energy that is counted, as in the 2s bands of N, O and F, is left out, so its count can be short.", "Energies are from the valence-band top, and states are counted down to −12 eV, or −17 for Tl 6s. A shell may have gaps between its marks, so its centre is a mean and needn't be a level. Weight in a distant band can pull a mark far out, and the centre too.", "The shares of the highest filled and the lowest empty state are means over any states that are degenerate with them. Those within 0.3 eV can differ, since a flatter band nearby can outweigh that state.", "The rest of the states lies in shells that aren't named, such as most elements' outer s, or in no orbital, as between the atoms.", "These states are calculated without spin–orbit coupling, which would split Tl 6p.", "The remaining notes are on the crystal's structure and ground state.", "The gap in r²SCAN+rVV10 is typically 20 to 30% too narrow, by our tests.", "With spin–orbit coupling a gap in r²SCAN+rVV10 is usually too narrow, so it needn't be nearer the real one than the gap without."], "caution": "The crystal's structure or ground state is in some doubt; see the notes after the results.", "values": {"filled_shells": {"Tl 6s": {"electrons_per_atom": 1.7, "centre_eV": -3.95, "lower_mark_eV": -6.1, "upper_mark_eV": -0.8}, "Tl 6p": {"electrons_per_atom": 0.8, "centre_eV": -3.21, "lower_mark_eV": -5.9, "upper_mark_eV": -0.6}, "O 2p": {"electrons_per_atom": 4.9, "centre_eV": -1.61, "lower_mark_eV": -4.8, "upper_mark_eV": -0.3}, "Cl 3p": {"electrons_per_atom": 5.4, "centre_eV": -2.7, "lower_mark_eV": -4.7, "upper_mark_eV": -1.4}, "F 2p": {"electrons_per_atom": 5.6, "centre_eV": -4.31, "lower_mark_eV": -5.9, "upper_mark_eV": -2.7}}, "shares_within_0.3_eV_of_the_valence_band_top_percent": {"O 2p": 49, "Tl 6s": 25, "Tl 6p": 13, "Cl 3p": 11, "F 2p": 1, "the rest": 2}, "shares_within_0.3_eV_of_the_conduction_band_bottom_percent": {"Tl 6p": 78, "Tl 6s": 5, "Cl 3p": 4, "O 2p": 3, "F 2p": 1, "the rest": 9}, "shares_of_the_highest_filled_state_percent": {"O 2p": 45, "Tl 6s": 21, "Cl 3p": 18, "Tl 6p": 13, "the rest": 2}, "shares_of_the_lowest_empty_state_percent": {"Tl 6p": 79, "Tl 6s": 5, "Cl 3p": 3, "F 2p": 1, "O 2p": 1, "the rest": 10}}, "structure": {"cell": {"a": 3.788, "b": 17.367, "c": 14.068}, "sites": [["Tl", "4a", 0, 0.0109, 0], ["Tl", "4a", 0, 0.1412, 0.2042], ["Tl", "4a", 0, 0.1846, 0.6142], ["Tl", "4a", 0, 0.2264, 0.8575], ["Tl", "4a", 0, 0.4602, 0.237], ["O", "4a", 0, 0.2731, 0.218], ["Cl", "4a", 0, 0.3433, 0.5288], ["Cl", "4a", 0, 0.4156, 0.8872], ["F", "4a", 0, 0.077, 0.8402]], "relaxed_in": "r²SCAN+rVV10", "starting_structure": "a calculated one from the Alexandria database"}, "ground_state": {"method": "r²SCAN+rVV10", "program": "our DFT code", "energy_above_hull_meV_per_atom": 64, "magnetic_order": "none"}, "notes_on_the_results": {"notes": ["The remaining notes are on the crystal's structure and ground state.", "The crystal's relaxation moved far from the starting structure."]}, "run_times": {"this_property": ["Our DFT code, r²SCAN+rVV10 single point with density of states (18 atoms, 147 k-points, 900-point k-mesh for the density of states): 3.4 min on 16 vCPUs (Intel Xeon)."]}}